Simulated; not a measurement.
{"stack_from_the_bottom_up": "Os(0001) | Rh(111)", "subject": "The electrical resistance and the adhesion of a clean, sharp join of two conductors, as at the floor of a via in a chip's wiring.", "series": ["Sharp joins with Os(0001) (what changes is the other conductor, and with it the match of the lattices)", "Sharp joins with Rh(111) (what changes is the other conductor, and with it the match of the lattices)"], "method": {"structure": "Plane-wave PAW r²SCAN in our DFT code, at 0 K, with a smooth cutoff centred on 540 eV and no spin–orbit coupling. The slab has 40 atoms and 25 Å², with vacuum beyond it and a dipole correction. Its crystals share one plane lattice, at which each bulk was relaxed along the normal. Each lead's outer planes keep that bulk's spacing, and the upper ones move as one block. The rest was relaxed with 28 k-points in the plane and 0.2 eV of Gaussian smearing, without spin.", "search": "The learned potentials PET-MAD-XS and PET-MAD proposed forms, in 360 relaxations and short anneals. Those varied each crystal's translation and twin, and the number of each lead's atoms at its face (by whole formula units), which come from or go to its bulk. 2 of 2 independent searches ended within 0.01 J/m² of PET-MAD's lowest. r²SCAN relaxed 4 forms, and the lowest that kept both leads' crystals whole is given. The faces, their terminations and orientation, and the repeat were chosen, and not searched. The interfaces were kept sharp, so mixing and reaction weren't tried.", "resistance": "Landauer transmission at zero bias between two semi-infinite perfect crystals, from plane-wave PAW DFT in our DFT code, in r²SCAN, PBEsol, LAK (the meta-GGA of Lebeda, Aschebrock and Kümmel) and PBEsol+SOC (with spin–orbit coupling), all on one structure. The junction's potential comes from a slab of 80 atoms, with about 15 Å or more of each crystal, k-points that span 38 Å or more, a Gaussian smearing of 0.1 eV and no search for lower electronic states. Each crystal's potential comes from a bulk run of its own. The plane waves fade out smoothly around 540 eV in r²SCAN, 360 eV in PBEsol, 570 eV in LAK and 360 eV in PBEsol+SOC. The conductance per area, G, is averaged over the electrons' energies at 300 K, with the atoms at rest, and is summed over 202 inequivalent k-points in r²SCAN, on a fixed mesh of 20×20. With G₁ and G₂ the perfect crystals' ballistic conductances, the specific resistance is 1/G − (1/G₁ + 1/G₂)/2, a formula that takes the arriving electrons' directions to be randomised. 1 fΩ m² is 10⁻¹⁵ Ω m².", "adhesion": "The work of adhesion parts two materials. A bare lead is left with a perfect, pure face, for which any atoms come from or go to its bulk. Each half keeps the stack's plane lattice, and was shaken and relaxed by r²SCAN, with no search for reconstructions. The energies are single points with 66 k-points and 0.15 eV of smearing, extrapolated to none, each with a search for lower electronic states, which tries other magnetic orders in r²SCAN only. PBEsol and RPBE use r²SCAN's structures, scaled evenly to their own mean volume of the two leads."}, "checks_and_errors": {"resistance": "This method missed its lab check. On sharp joins of 27 pairs of elemental metals, the main method differed from the resistances measured in cold, mostly sputtered multilayers by a factor of 1.8 on average, with 16 too high, and several off by over threefold. A magnet counted by a quarter of the sum of its two spins' resistances. Without the 4 pairs that mix most in those samples the mean factor was 1.6. Where two pairs' measurements differ by over 75%, it ordered them rightly 83% of the time. Through a layer of h-BN it was many orders of magnitude under the one measurement, whose transferred sheet may not have been in clean contact. We found no usable measurement for a conducting liner, a residue or a compound's join. As a second code, SIESTA with TBtrans repeated 88 of our smaller junctions in PBEsol, on the same structures and by the same formula. Of those, 53 had a liner or residue, and 81 were drawn at random. It gave no result on 2 more. It hadn't finished 2 more. Our DFT code's whole resistance differed from SIESTA's by a median 1.9%, and by at most 17%.", "adhesion": "Works of adhesion missed our lab check, on 12 similar pairs, nearly all with Cu. Clean cells at 0 K differed from the measurements, most of which were made hot, by 99% of their size on average (10 too high).", "our_tests_of_these_stacks": "In 12 stacks, longer leads with refined k-points moved the resistance by under 4%, but by 9% through graphene. In eight, denser k-points moved the work by under 1%. Relaxing 4 Å more of each lead moved the work by up to 3%, and the resistance by up to 4% in six joins and by 5, 9 and 21% through three crystalline films. In 12 joins drawn at random, a search of twice the effort from another seed found a form over 0.01 J/m² lower once, by 0.02 J/m². Another orientation can change both values far more.", "limits": "A real join is often rough, mixed or contaminated. A small repeat has no widely spaced misfit dislocations, and fixes the crystals' orientation and strain."}, "layers_in_r²SCAN": {"lower Os": {"crystal": "hcp", "surface_cells": 4, "principal_strains_in_the_plane_percent": [-0.9, -0.9], "strain_along_the_normal_percent": 0.5}, "upper Rh": {"crystal": "fcc", "surface_cells": 4, "principal_strains_in_the_plane_percent": [0.9, 0.9], "strain_along_the_normal_percent": -0.5, "least_angle_between_its_closest_rows_and_those_of_the_crystal_below_deg": 0}, "atoms_added_to_the_lower_and_the_upper_lead's_perfect_face": [0, 0]}, "resistance": {"by_method": {"r²SCAN": {"specific_resistance_fOhm_m2": 0.464, "conductance_per_fOhm_m2": 0.9593, "perfect_crystal's_ballistic_conductance_per_fOhm_m2": {"lower Os": 1.43, "upper Rh": 2.18}, "percent_of_channels_reflected": {"lower Os": 33.0, "upper Rh": 56.0}, "percent_that_must_reflect_for_want_of_a_channel_at_the_same_wavevector_of_this_cell": {"lower Os": 1.0, "upper Rh": 35.0}, "change_in_the_resistance_on_every_other_k_point_percent": 4.1}, "PBEsol": {"specific_resistance_fOhm_m2": 0.44, "conductance_per_fOhm_m2": 0.9822, "perfect_crystal's_ballistic_conductance_per_fOhm_m2": {"lower Os": 1.44, "upper Rh": 2.17}, "percent_of_channels_reflected": {"lower Os": 31.7, "upper Rh": 54.7}, "percent_that_must_reflect_for_want_of_a_channel_at_the_same_wavevector_of_this_cell": {"lower Os": 1.0, "upper Rh": 34.0}, "change_in_the_resistance_on_every_other_k_point_percent": 2.4}, "LAK": {"specific_resistance_fOhm_m2": 0.518, "conductance_per_fOhm_m2": 0.9116, "perfect_crystal's_ballistic_conductance_per_fOhm_m2": {"lower Os": 1.42, "upper Rh": 2.21}, "percent_of_channels_reflected": {"lower Os": 35.8, "upper Rh": 58.7}, "percent_that_must_reflect_for_want_of_a_channel_at_the_same_wavevector_of_this_cell": {"lower Os": 0.0, "upper Rh": 36.0}, "change_in_the_resistance_on_every_other_k_point_percent": 3.7}, "PBEsol+SOC": {"specific_resistance_fOhm_m2": 0.465, "conductance_per_fOhm_m2": 0.9468, "perfect_crystal's_ballistic_conductance_per_fOhm_m2": {"lower Os": 1.4, "upper Rh": 2.13}, "percent_of_channels_reflected": {"lower Os": 32.6, "upper Rh": 55.6}, "percent_that_must_reflect_for_want_of_a_channel_at_the_same_wavevector_of_this_cell": {"lower Os": 1.0, "upper Rh": 35.0}, "change_in_the_resistance_on_every_other_k_point_percent": 2.9}}, "range_across_methods_as_percent_of_their_mean": 16.6, "what_it_adds_to_a_via_of_10_by_10_nm_in_r²SCAN_ohm": 4.64, "specific_resistance_if_the_join_scattered_every_electron_at_random_from_r²SCAN's_leads_fOhm_m2": 0.578}, "adhesion": {"lower Os | upper Rh": {"work_of_adhesion_J_m2": {"r²SCAN": 5.45, "PBEsol": 5.87, "RPBE": 4.63}, "work_functions_of_the_parted_faces_in_r²SCAN_eV": {"lower half": 5.32, "upper half": 5.11}}}, "other_low_forms": [{"r²SCAN_energy_over_the_given_form_J_m2": 0.002, "r²SCAN_specific_resistance_fOhm_m2": 0.406}], "with_copper_for_comparison": {"Os(0001) | Cu(111)": {"specific_resistance_fOhm_m2": {"r²SCAN": 1.41, "PBEsol": 1.38, "LAK": 1.51, "PBEsol+SOC": 1.36}, "work_of_adhesion_J_m2": {"r²SCAN": 3.6, "PBEsol": 3.83, "RPBE": 2.84}}, "Cu(111) | Rh(111)": {"specific_resistance_fOhm_m2": {"r²SCAN": 0.422, "PBEsol": 0.427, "LAK": 0.418}, "work_of_adhesion_J_m2": {"r²SCAN": 3.27, "PBEsol": 3.48, "RPBE": 2.46}}}, "bonds_and_charges_in_r²SCAN": {"lower Os | upper Rh": {"spacing_of_the_two_first_layers_A": 2.16, "their_ranges_of_heights_A": [0.0, 0.0], "pairs_of_the_two_materials": {"Os-Rh": {"shortest_A": 2.67, "within_3.43_A": {"per_nm2": 47.1, "mean_A": 2.67}}}, "atoms_at_the_interface": {"lower Os": {"Os": {"atoms": 4, "mean_bader_charge_e": 0.05, "mean_hirshfeld_moment_muB": 0.01}}, "upper Rh": {"Rh": {"atoms": 4, "mean_bader_charge_e": -0.05, "mean_hirshfeld_moment_muB": 0.0}}}}, "the leads' deeper relaxed planes": {"lower Os": {"Os": {"atoms": 8, "mean_bader_charge_e": 0.0, "mean_hirshfeld_moment_muB": 0.0}}, "upper Rh": {"Rh": {"atoms": 8, "mean_bader_charge_e": -0.01, "mean_hirshfeld_moment_muB": -0.08}}}, "net_bader_charge_e_per_nm2": {"lower Os": 1.0, "upper Rh": -1.0}}, "notes": ["r²SCAN found moments of up to 0.4 μB in the stack and 0.5 μB in the upper half, counting the slab's far faces. The other methods' single points lost them, so those moments may be an artefact of r²SCAN."], "structure": {"about": "The relaxed slab. Its first 8 atoms and its next 8 are perfect crystal, which the lower and the upper lead continue.", "cell_A": [[5.4258, 0.0, 0.0], [-2.7129, 4.6988, 0.0], [0.0, 0.0, 33.0]], "atoms_A": [["Os", 0.0, 0.0, 8.669], ["Os", -1.356, 2.349, 8.669], ["Os", 2.713, 0.0, 8.669], ["Os", 1.356, 2.349, 8.669], ["Os", -1.356, 3.916, 6.5], ["Os", 0.0, 1.566, 6.5], ["Os", 1.356, 3.916, 6.5], ["Os", 2.713, 1.566, 6.5], ["Rh", 0.002, 0.005, 23.883], ["Rh", 2.715, 0.005, 23.883], ["Rh", 1.359, 2.354, 23.883], ["Rh", -1.354, 2.354, 23.883], ["Rh", 1.359, 3.92, 26.067], ["Rh", -1.354, 3.92, 26.067], ["Rh", 0.002, 1.571, 26.067], ["Rh", 2.715, 1.571, 26.067], ["Os", -1.355, 3.916, 15.157], ["Os", 0.001, 1.566, 15.157], ["Os", 1.358, 3.916, 15.157], ["Os", 2.714, 1.566, 15.157], ["Os", 0.0, 0.0, 13.026], ["Os", -1.356, 2.35, 13.026], ["Os", 2.713, 0.0, 13.026], ["Os", 1.357, 2.35, 13.026], ["Os", -1.357, 3.917, 10.83], ["Os", 0.0, 1.567, 10.83], ["Os", 1.356, 3.917, 10.83], ["Os", 2.713, 1.567, 10.83], ["Rh", -1.356, 2.351, 17.315], ["Rh", 1.357, 2.351, 17.315], ["Rh", 2.714, 0.001, 17.315], ["Rh", 0.001, 0.001, 17.315], ["Rh", 2.716, 1.568, 19.533], ["Rh", 0.003, 1.568, 19.533], ["Rh", -1.353, 3.918, 19.533], ["Rh", 1.36, 3.918, 19.533], ["Rh", 1.357, 0.785, 21.726], ["Rh", 4.07, 0.785, 21.726], ["Rh", 2.714, 3.134, 21.726], ["Rh", 0.001, 3.134, 21.726]]}, "run_times": ["r²SCAN relaxation of a bulk crystal, in our DFT code (2 atoms): 9 s on 16 vCPUs (Intel Xeon).", "r²SCAN relaxation of a bulk crystal, in our DFT code (1 atoms): 5 s on 8 vCPUs (AMD EPYC).", "r²SCAN relaxation of the bulk crystals on their common plane lattice, in our DFT code (2 atoms): 18 s on 16 vCPUs (Intel Xeon).", "search for the stack's forms with the learned potentials PET-MAD-XS and PET-MAD, 2 runs (40 atoms): 142 to 150 s each on 16 vCPUs (Intel Xeon).", "r²SCAN relaxation of the stack, in our DFT code, 4 runs (40 atoms): 211 to 248 s each on 16 vCPUs (Intel Xeon).", "r²SCAN single point, in our DFT code, 5 runs (20 to 40 atoms): 466 to 2,056 s each on 16 vCPUs (Intel Xeon).", "r²SCAN relaxation of one of the parted halves, in our DFT code, 3 runs (20 atoms): 62 to 76 s each on 16 vCPUs (AMD EPYC, Intel Xeon).", "PBEsol relaxation of a bulk crystal, in our DFT code, 2 runs (1 to 2 atoms): 4 to 18 s each on 16 vCPUs (AMD EPYC, Intel Xeon).", "PBEsol single point, in our DFT code, 3 runs (20 to 40 atoms): 62 to 362 s each on 16 vCPUs (AMD EPYC, Intel Xeon).", "RPBE relaxation of a bulk crystal, in our DFT code, 2 runs (1 to 2 atoms): 6 to 20 s each on 16 vCPUs (AMD EPYC, Intel Xeon).", "RPBE single point, in our DFT code, 3 runs (20 to 40 atoms): 84 to 384 s each on 16 vCPUs (AMD EPYC).", "r²SCAN transmission in our DFT code, 2 runs (80 atoms): 40 to 46 s each on one H100.", "PBEsol transmission in our DFT code (80 atoms): 36 s on one H100.", "LAK transmission in our DFT code (80 atoms): 49 s on one H100.", "PBEsol+SOC transmission in our DFT code (80 atoms): 141 s on one H100."]}